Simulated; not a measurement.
{"formula": "ZnInGaO4", "crystal": "ordered InGaZnO4", "space_group": "R3m", "property": "how much a point defect lowers the lattice thermal conductivity", "of": {"defect": "Fe on Zn's site", "site": "3a (0, 0, -0.0004)", "charge": 1, "unpaired_electrons": 5, "guest's_distance_from_that_site_in_r²SCAN_Å": 0.04, "masses_amu": {"Fe": 55.8, "Zn": 65.4}, "1e20_per_cm3_as_percent_of_the_atoms": 0.12}, "series": ["Defects on Zn's site in ordered InGaZnO4, at a charge of +1, as scatterers of heat", "Fe on Zn's site in ordered InGaZnO4, at each charge, as a scatterer of heat", "Fe on Zn's site in different crystals, at a charge of +1, as a scatterer of heat"], "method": {"programs": "VASP 6.6.1 for the forces, phono3py 4.13 for three-phonon scattering and the Boltzmann equation, FourPhonon 1.3 for four-phonon scattering, and our own scripts for the sum over the three lowest branches, isotope scattering (by Tamura's formula), relaxations, force constants and T-matrix", "steps": ["The defect's spin and starting structure were taken from a separate search of ours in VASP, among several structures.", "It was relaxed in r²SCAN in supercells of 63 and 175 sites, and from r²SCAN's structure in HSE06 and in PBEsol in 63, each at that method's own lattice constants, in a uniform background charge, with its spin held. Its distances and stretching constants are given for the large supercell in r²SCAN, and for the small one in the other two. ", "In each of those, force constants were calculated for the guest and its first neighbours, and for any far-moved or spin-bearing atoms and their neighbours, by moves of ±0.02 Å, with symmetry used for equivalent atoms. In r²SCAN's small supercell that was done for the nearest 15 atoms, out to about the second neighbours, and every method takes the outer ones' part from there. HSE06 and PBEsol take the change from the small supercell to the large one from r²SCAN. Further out, to about 9 Å, the change in the force constants comes from the defect's strain and the pure crystal's third-order constants.", "Each phonon's rate of scattering is the T-matrix's, which holds to all orders for one defect in an endless crystal (after Mingo and others, 2010). It's averaged over the defect's orientations, multiplied by the concentration, and added to the phonon's other rates. A rate that is given for a frequency is a weighted mean over the phonons within about 12% of it, each scaled to it as the fourth power (or within about 20% and as the square, for the pure crystal's). So near a sharp resonance it can be far from the rate at that very frequency. Mass and bonds interfere, so their separate parts don't add up to the whole. A resonance here is a frequency at which one scattering channel's phase shift rises through an odd multiple of π/2, where that channel scatters as strongly as it can. It may be sharp or very broad, and is counted only if the shift goes on by at least 0.1π before it falls back. The shifts are found with the crystal's spectrum smoothed over about 0.2% of its highest frequency, so a resonance that needs a sharper feature of that spectrum, such as a flat band's edge, isn't counted. In 200 tests on coarser grids of frequencies and wavevectors, 96% gave the same result within 3%. In the others the lowest resonance moved by up to 60%, or was found on only one grid.", "The pure crystal was relaxed in each method, at 0 K and with no thermal expansion. HSE06's was relaxed in r²SCAN with the hybrid's change in the forces and stress added, as found in a supercell of 63 atoms.", "Its harmonic force constants come from moving each atom by ±0.02 Å, in r²SCAN in a supercell of 224 atoms. HSE06's and PBEsol's are those, plus the method's own difference from r²SCAN in 63 atoms. Each supercell has one k-point, away from Γ, and a cutoff of 420 eV. The dipoles' long-range part has VASP's Born charges in PBEsol, and the electronic permittivity in r²SCAN from our DFT code. It's multiplied by 1.07 in HSE06 and 0.89 in PBEsol, as fitted to their distant force constants.", "Its third- and fourth-order constants were fitted to the forces in small, randomly shaken supercells, in r²SCAN and in PBEsol. HSE06 has no fit of its own. It takes r²SCAN's, with the third order multiplied by 0.97, the ratio of the two methods' cubic forces in one shaken supercell.", "The conductivity is the lattice's alone, with three-phonon, four-phonon and natural isotope scattering, and is a mean over directions unless one is named. Relaxation times were summed over a mesh of 4,761 wavevectors, except in the three lowest branches, which our own script summed over 6,000 distinct ones that crowd towards Γ. There the three- and four-phonon rates are interpolated, with the three-phonon ones near Γ calculated on meshes two and four times as fine. For longer waves than were calculated, both are taken to fall as the square of the frequency. What the full solution of the Boltzmann equation adds to the relaxation times' result was taken from a mesh of 729 wavevectors, and the tunnelling between branches was added."], "known_error": "This method missed our pass mark against measurements at 300 K. For 11 impurities that give few free carriers, r²SCAN's added thermal resistivity is typically off by a factor of 1.6, either way, where the mark was 1.5. The worst three are off by 2.5 to 3, and the conductivity itself typically by 22%. Of 21 pairs of their samples that differ clearly, 15 are in the right order. A twelfth impurity gave no result. No oxide is in that check. It's much worse for dopants that give free carriers. For five in Si, 3C-SiC and GaN, the measured added resistivity is typically four times r²SCAN's, and can be far more, probably because the carriers' own scattering is left out. So these values aren't those of a crystal with that many free carriers. The change in the force constants is cut off beyond the nearest atoms, in every method alike. Against r²SCAN's own forces for a frozen sound wave, on ten dopants, that put the bonds' part of the scattering off by about 10% in the middle of the acoustic band, and by a typical factor of 1.5 (2.7 at worst) at the lowest frequencies tested, either way. Against published calculations of 12 defects, r²SCAN's added resistivity is within 40% for nine. For three shallow dopants it's about two to four times smaller than theirs, which we haven't explained."}, "results": {"r²SCAN": {"mean_conductivity_at_300_K_without_free_carriers_W_per_m_K": {"pure": 24.6, "1e17 per cm³": 24.6, "1e18 per cm³": 24.6, "1e19 per cm³": 24.5, "1e20 per cm³": 23.6, "1e21 per cm³": 19.0}, "defects_per_cm3_that_lower_it_by": {"a tenth": 2.9e+20, "half": "over 1e21"}, "with_1e20_defects_per_cm3": {"fall_at_300_K_percent": 4.0, "added_thermal_resistivity_at_300_K_m_K_per_kW": 1.7, "conductivity_at_300_K_with_part_of_the_scattering_W_per_m_K": {"the change of mass alone": 24.5, "the change of the bonds alone": 23.8}, "other_conductivities_W_per_m_K": {"across c, at 300 K": {"pure": 27.8, "with_defects": 26.6}, "along c, at 300 K": {"pure": 18.2, "with_defects": 17.8}, "at 200 K": {"pure": 43.5, "with_defects": 40.7}, "at 400 K": {"pure": 17.2, "with_defects": 16.7}, "at 600 K": {"pure": 10.6, "with_defects": 10.4}, "with boundaries that limit free paths to 20 nm, at 300 K": {"pure": 5.76, "with_defects": 5.5}, "with boundaries that limit free paths to 100 nm, at 300 K": {"pure": 10.4, "with_defects": 9.8}, "with boundaries that limit free paths to 1000 nm, at 300 K": {"pure": 17.0, "with_defects": 16.1}}, "below_which_half_of_the_heat_is_carried_by_relaxation_times_at_300_K": {"frequency_THz": {"pure": 1.7}, "free_path_nm": {"pure": 180}}, "mean_scattering_rates_of_phonons_at_300_K_per_ns": {"0.5 THz": {"by_the_defects": 0.0024, "by_their_mass_alone": 0.00011, "by_their_bonds_alone": 0.0023, "in_the_pure_crystal": 1.8}, "1 THz": {"by_the_defects": 0.05, "by_their_mass_alone": 0.002, "by_their_bonds_alone": 0.047, "in_the_pure_crystal": 8.0}, "1.5 THz": {"by_the_defects": 0.42, "by_their_mass_alone": 0.012, "by_their_bonds_alone": 0.39, "in_the_pure_crystal": 21}, "2 THz": {"by_the_defects": 1.4, "by_their_mass_alone": 0.047, "by_their_bonds_alone": 1.3, "in_the_pure_crystal": 37}, "3 THz": {"by_the_defects": 15, "by_their_mass_alone": 0.6, "by_their_bonds_alone": 14, "in_the_pure_crystal": 130}, "4 THz": {"by_the_defects": 17, "by_their_mass_alone": 2.3, "by_their_bonds_alone": 13, "in_the_pure_crystal": 170}}}, "lowest_resonance": {"frequency_THz": 5.4}, "the_guest's_neighbours": [{"to": "1 O", "distance_Å": 1.92, "stretching_constant_eV_per_Å2": 8.1}, {"to": "3 O", "distance_Å": 1.92, "stretching_constant_eV_per_Å2": 8.7}, {"to": "1 O", "distance_Å": 2.38, "stretching_constant_eV_per_Å2": -1.1}], "Zn's_neighbours_in_the_pure_crystal": [{"to": "1 O", "distance_Å": 1.97, "stretching_constant_eV_per_Å2": 5.5}, {"to": "3 O", "distance_Å": 2.0, "stretching_constant_eV_per_Å2": 4.9}, {"to": "1 O", "distance_Å": 2.52, "stretching_constant_eV_per_Å2": -0.7}], "principal_stiffnesses_against_moving_that_atom_alone_eV_per_Å2": {"Fe": [17.0, 19.0, 19.0], "Zn in the pure crystal": [10.4, 10.4, 11.0]}}, "HSE06": {"mean_conductivity_at_300_K_without_free_carriers_W_per_m_K": {"pure": 25.5, "1e17 per cm³": 25.5, "1e18 per cm³": 25.5, "1e19 per cm³": 25.4, "1e20 per cm³": 24.4, "1e21 per cm³": 19.6}, "defects_per_cm3_that_lower_it_by": {"a tenth": 2.9e+20, "half": "over 1e21"}, "with_1e20_defects_per_cm3": {"fall_at_300_K_percent": 4.1, "added_thermal_resistivity_at_300_K_m_K_per_kW": 1.7, "conductivity_at_300_K_with_part_of_the_scattering_W_per_m_K": {"the change of mass alone": 25.4, "the change of the bonds alone": 24.6}, "other_conductivities_W_per_m_K": {"across c, at 300 K": {"pure": 28.7, "with_defects": 27.4}, "along c, at 300 K": {"pure": 19.1, "with_defects": 18.6}, "at 200 K": {"pure": 44.8, "with_defects": 41.8}, "at 400 K": {"pure": 17.8, "with_defects": 17.2}, "at 600 K": {"pure": 11.0, "with_defects": 10.8}, "with boundaries that limit free paths to 20 nm, at 300 K": {"pure": 5.88, "with_defects": 5.61}, "with boundaries that limit free paths to 100 nm, at 300 K": {"pure": 10.7, "with_defects": 10.1}, "with boundaries that limit free paths to 1000 nm, at 300 K": {"pure": 17.4, "with_defects": 16.5}}, "below_which_half_of_the_heat_is_carried_by_relaxation_times_at_300_K": {"frequency_THz": {"pure": 1.7}, "free_path_nm": {"pure": 180}}, "mean_scattering_rates_of_phonons_at_300_K_per_ns": {"0.5 THz": {"by_the_defects": 0.0023, "by_their_mass_alone": 0.00011, "by_their_bonds_alone": 0.0022, "in_the_pure_crystal": 1.7}, "1 THz": {"by_the_defects": 0.048, "by_their_mass_alone": 0.0018, "by_their_bonds_alone": 0.045, "in_the_pure_crystal": 8.2}, "1.5 THz": {"by_the_defects": 0.4, "by_their_mass_alone": 0.011, "by_their_bonds_alone": 0.37, "in_the_pure_crystal": 20}, "2 THz": {"by_the_defects": 1.5, "by_their_mass_alone": 0.04, "by_their_bonds_alone": 1.4, "in_the_pure_crystal": 35}, "3 THz": {"by_the_defects": 15, "by_their_mass_alone": 0.46, "by_their_bonds_alone": 14, "in_the_pure_crystal": 120}, "4 THz": {"by_the_defects": 15, "by_their_mass_alone": 2.3, "by_their_bonds_alone": 12, "in_the_pure_crystal": 170}}}, "lowest_resonance": {"frequency_THz": 5.4}, "the_guest's_neighbours": [{"to": "3 O", "distance_Å": 1.92, "stretching_constant_eV_per_Å2": 8.9}, {"to": "1 O", "distance_Å": 1.92, "stretching_constant_eV_per_Å2": 7.4}, {"to": "1 O", "distance_Å": 2.4, "stretching_constant_eV_per_Å2": -1.6}], "Zn's_neighbours_in_the_pure_crystal": [{"to": "1 O", "distance_Å": 1.98, "stretching_constant_eV_per_Å2": 5.2}, {"to": "3 O", "distance_Å": 2.0, "stretching_constant_eV_per_Å2": 4.9}, {"to": "1 O", "distance_Å": 2.54, "stretching_constant_eV_per_Å2": -0.8}], "principal_stiffnesses_against_moving_that_atom_alone_eV_per_Å2": {"Fe": [16.8, 20.3, 20.3], "Zn in the pure crystal": [10.7, 10.7, 10.9]}}, "PBEsol": {"mean_conductivity_at_300_K_without_free_carriers_W_per_m_K": {"pure": 23.3, "1e17 per cm³": 23.3, "1e18 per cm³": 23.3, "1e19 per cm³": 23.2, "1e20 per cm³": 22.4, "1e21 per cm³": 18.2}, "defects_per_cm3_that_lower_it_by": {"a tenth": 3.1e+20, "half": "over 1e21"}, "with_1e20_defects_per_cm3": {"fall_at_300_K_percent": 3.9, "added_thermal_resistivity_at_300_K_m_K_per_kW": 1.7, "conductivity_at_300_K_with_part_of_the_scattering_W_per_m_K": {"the change of mass alone": 23.2, "the change of the bonds alone": 22.6}, "other_conductivities_W_per_m_K": {"across c, at 300 K": {"pure": 26.2, "with_defects": 25.1}, "along c, at 300 K": {"pure": 17.5, "with_defects": 17.1}, "at 200 K": {"pure": 41.0, "with_defects": 38.5}, "at 400 K": {"pure": 16.3, "with_defects": 15.8}, "at 600 K": {"pure": 10.2, "with_defects": 10.0}, "with boundaries that limit free paths to 20 nm, at 300 K": {"pure": 5.48, "with_defects": 5.24}, "with boundaries that limit free paths to 100 nm, at 300 K": {"pure": 9.81, "with_defects": 9.29}, "with boundaries that limit free paths to 1000 nm, at 300 K": {"pure": 16.0, "with_defects": 15.2}}, "below_which_half_of_the_heat_is_carried_by_relaxation_times_at_300_K": {"frequency_THz": {"pure": 1.6}, "free_path_nm": {"pure": 190}}, "mean_scattering_rates_of_phonons_at_300_K_per_ns": {"0.5 THz": {"by_the_defects": 0.0024, "by_their_mass_alone": 0.00012, "by_their_bonds_alone": 0.0023, "in_the_pure_crystal": 1.9}, "1 THz": {"by_the_defects": 0.054, "by_their_mass_alone": 0.0022, "by_their_bonds_alone": 0.051, "in_the_pure_crystal": 8.4}, "1.5 THz": {"by_the_defects": 0.43, "by_their_mass_alone": 0.013, "by_their_bonds_alone": 0.4, "in_the_pure_crystal": 22}, "2 THz": {"by_the_defects": 1.9, "by_their_mass_alone": 0.055, "by_their_bonds_alone": 1.8, "in_the_pure_crystal": 40}, "3 THz": {"by_the_defects": 14, "by_their_mass_alone": 0.82, "by_their_bonds_alone": 12, "in_the_pure_crystal": 120}, "4 THz": {"by_the_defects": 19, "by_their_mass_alone": 3.0, "by_their_bonds_alone": 15, "in_the_pure_crystal": 190}}}, "lowest_resonance": {"frequency_THz": 4.6}, "the_guest's_neighbours": [{"to": "2 O", "distance_Å": 1.92, "stretching_constant_eV_per_Å2": 7.6}, {"to": "2 O", "distance_Å": 1.92, "stretching_constant_eV_per_Å2": 7.9}, {"to": "1 O", "distance_Å": 2.39, "stretching_constant_eV_per_Å2": -1.0}], "Zn's_neighbours_in_the_pure_crystal": [{"to": "1 O", "distance_Å": 1.97, "stretching_constant_eV_per_Å2": 5.4}, {"to": "3 O", "distance_Å": 2.0, "stretching_constant_eV_per_Å2": 4.7}, {"to": "1 O", "distance_Å": 2.52, "stretching_constant_eV_per_Å2": -0.7}], "principal_stiffnesses_against_moving_that_atom_alone_eV_per_Å2": {"Fe": [16.0, 17.2, 17.2], "Zn in the pure crystal": [10.0, 10.0, 10.5]}}}, "agreement": "At 300 K, 1e20 of these defects per cm³ lower the mean conductivity by 4% in r²SCAN, 4.1% in HSE06 and 3.9% in PBEsol. So the methods agree closely on the added resistivity, whose largest value is 1.03 times the smallest. Beside that of the Zn that it replaces, the guest's mean stiffness is 73% higher in r²SCAN, 78% higher in HSE06 and 66% higher in PBEsol. In every method the change of the bonds alone scatters more than that of mass. The lowest resonance is at 5.4 THz in r²SCAN, 5.4 THz in HSE06 and 4.6 THz in PBEsol.", "structure": {"host": {"cell_in_Å": {"r²SCAN": {"a": 3.317, "c": 25.809}, "HSE06": {"a": 3.313, "c": 25.837}, "PBEsol": {"a": 3.317, "c": 25.791}}, "sites_in_r²SCAN": [["Zn", "3a", 0.0, 0.0, -0.0004], ["In", "3a", 0.0, 0.0, 0.2153], ["Ga", "3a", 0.0, 0.0, 0.4313], ["O", "3a", 0.0, 0.0, 0.0973], ["O", "3a", 0.0, 0.0, 0.3548], ["O", "3a", 0.0, 0.0, 0.507], ["O", "3a", 0.0, 0.0, 0.9232]], "starting_structure": "a calculated one from the Materials Project"}, "the_guest's_place_in_r²SCAN_as_fractions_of_the_cell": [0.0, 0.0, 0.001], "nearby_atoms_in_r²SCAN_in_Å_from_the_guest_with_x_along_a_and_y_in_the_plane_of_a_and_b": [["Fe", 0.0, 0.0, 0.0], ["O", 0.0, 0.0, -1.92], ["O", -1.61, -0.93, 0.48], ["O", 0.0, 1.86, 0.48], ["O", 1.61, -0.93, 0.48], ["O", 0.0, 0.0, 2.38], ["Ga", -1.66, -0.96, 2.53], ["Ga", 0.0, 1.92, 2.53], ["Ga", 1.66, -0.96, 2.53], ["Zn", 1.67, -2.9, -0.05], ["Zn", 1.68, 2.89, -0.05], ["Zn", -1.68, 2.89, -0.05], ["Zn", 3.35, 0.01, -0.05], ["Zn", -3.35, 0.01, -0.05], ["Zn", -1.67, -2.9, -0.05]]}, "notes": {"on all the methods": ["These values are for this defect alone, spread at random, with no clusters or precipitates. The higher concentrations may be far more than the crystal can dissolve.", "A charged defect comes with free carriers or with other defects that balance its charge, and their own scattering is left out, as is any heat that carriers conduct. For a shallow dopant, the free carriers can scatter more than the dopant does.", "The charge's pull on the ions is included only within the supercell. In 16 tests in r²SCAN, carrying it on to 11 Å by Coulomb's law typically raised the added resistivity by about 10% (from −4 to +21%), so it's probably a little low here, unless other charges screen that pull. The rates at the lowest frequencies typically rose by half, and at most nearly threefold, while some others fell. In 56 more tests it moved the lowest resonance by over 10% in about a tenth, and at most by a factor of two.", "Scattering by the defect's spin, or by its hopping between equivalent distortions, is left out.", "In r²SCAN the defect has less symmetry in the small supercell than in the large one. So where HSE06 and PBEsol split neighbours or stiffnesses that are alike in r²SCAN, that's probably their small supercell's doing.", "Spin–orbit coupling is left out.", "In r²SCAN, the added resistivity at 1e20 per cm³ changes by 0.18% without the finest mesh of wavevectors, by relaxation times, and by 4% if the second neighbours' own force constants come from the strain alone.", "The real material's atoms are disordered, which scatters phonons strongly. This ordered model conducts much better, so a defect lowers its conductivity by a larger share.", "The pure crystal's own force constants and scattering rates were calculated once beforehand, in 1,491 core-hours, which the runs below leave out.", "VASP prints its BRMIX warning once in a charged cell's first, rough run, since that starts from neutral atoms' density. That one is harmless."]}, "run_times": ["r²SCAN relaxation in VASP (63 atoms): 1,318 s on 16 vCPUs (AMD EPYC).", "r²SCAN force constants in VASP, 5 runs (63 atoms): 2,043 to 3,519 s each on 16 vCPUs (AMD EPYC, Intel Xeon).", "the change in the force constants, and the supercell's stability, 4 runs: 2 s each on 4 vCPUs (AMD EPYC, Intel Xeon).", "r²SCAN relaxation in VASP (175 atoms): 3,539 s on 32 vCPUs (AMD EPYC).", "r²SCAN force constants in VASP, 4 runs (175 atoms): 5,441 to 6,271 s each on 32 vCPUs (AMD EPYC).", "the T-matrix, and the Boltzmann equation in phono3py, 3 runs: 163 to 277 s each on 16 vCPUs (AMD EPYC, Intel Xeon).", "the scattering's phase shifts, for any resonances, 3 runs: 63 to 84 s each on 16 vCPUs (AMD EPYC, Intel Xeon).", "HSE06 relaxation in VASP (63 atoms): 1,673 s on 32 vCPUs (AMD EPYC).", "HSE06 single point, with the orbitals' phases, in VASP (63 atoms): 787 s on 32 vCPUs (AMD EPYC).", "HSE06 force constants in VASP, 5 runs (63 atoms): 2,283 to 3,224 s each on 32 vCPUs (AMD EPYC, Intel Xeon).", "PBEsol relaxation in VASP (63 atoms): 207 s on 16 vCPUs (Intel Xeon).", "PBEsol force constants in VASP (63 atoms): 1,975 s on 16 vCPUs (Intel Xeon)."]}